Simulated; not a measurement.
{"material": "PtAl₂ on β-Ga₂O₃(100)", "family": "contacts to zinc oxide and gallium oxide", "design": {"semiconductor": "beta-Ga2O3", "face": "(100)", "contact": "PtAl2"}, "name": "PtAl₂ on β-Ga₂O₃(100)", "semiconductor": "beta-Ga2O3", "semiconductor_face": "(100)", "contact": "PtAl2", "contact_structure": "relaxed from COD 9009032", "contact_space_group": "Fm-3m", "spin": "none, so any magnetic order is left out", "terminating_element": null, "segregated_element": null, "method": "Periodic cells of alternating semiconductor and contact, each with two interfaces and its own orientation of the contact, which takes the strain. The learned potential PET-MAD chose each cell's endings and arrangement. The DFT code then relaxed all but the semiconductor's middle in r²SCAN (PAW, 480 eV). A barrier joins r²SCAN's Fermi level to the bulk's HSE06 band edges through the electrostatic potential in that middle. It and the interface energy are means of the cell's two interfaces. The interface energy is against the bulk semiconductor and the strained contact, whose strain energy is the learned potential's, at the chemical potentials given, which are in the middle of any range that is left free, and against the pure element for any added atoms. That with no reservoir has each cell at the potentials that favour it least, of those that the two crystals allow. A relaxation has settled once its forces are under 0.12 eV/Å and the next step promises under 0.03 eV, or once they are under 0.35 eV/Å and two steps have gained under 0.03 eV.", "check_against_measurements": {"summary": "This method failed its comparison with measurements on such contacts. Against published electron barriers of 28 contacts on ZnO and β-Ga₂O₃, it was 0.57 eV off (root mean square), and 0.28 eV too low on average. The difference between two contacts was 0.75 eV off, which is worse than the 0.25 eV of predicting none, as it makes barriers vary with the metal far more than measured ones do. Compounds and interface energies are unchecked. That comparison came before the search was made to favour stoichiometric faces, and a rerun of most of its cases was still worse than predicting none. The calculated gaps of ZnO and β-Ga₂O₃ are only 2.50 and 4.19 eV, against a measured 3.35 (as quoted in Allen's thesis, University of Canterbury, 2008) and 4.88 (as quoted by Mock et al., Physical Review B 96, 245205, 2017), so hole barriers are probably too low. So these values are this method's, and aren't known to be a real contact's.", "properties": {}}, "notes": ["every interface is clean and at 0 K; the search lets the outer 3 to 4 Å of each crystal mix, which for a reactive metal can take up most or all of the contact, as that may be only 11 Å thick", "the search is short and can miss the lowest arrangement, and the barriers have no image lowering or band bending", "the k-mesh is shifted to leave out the zone's centre, so states at a band's very edge aren't sampled; a negative barrier means that the Fermi level lies in the band, and its size is rough", "in choosing the cells, any more or less O than a stoichiometric face has was priced at whichever end of the semiconductor's range of chemical potentials favours it least"], "caution": "Some of these results are doubtful; see the notes after them.", "electron_barrier_eV": 0.05, "hole_barrier_eV": 4.13, "hse06_band_gap_eV": 4.19, "interface_energy_J_per_m2": -2.54, "interface_energy_with_no_reservoir_J_per_m2": 0.09, "values_are": "means over the cells", "cells_without_a_result": 0, "barrier_standard_error_eV": 0.35, "barrier_standard_error_is": "from the difference between a cell's two interfaces", "chemical_potentials_against_the_elements_eV": {"Ga": -2.61, "O": -1.74, "Pt": -1.45, "Al": -0.73}, "cells": [{"contact_face": "(100)", "contact_strains_percent": [2.9, -1.6], "area_angstrom2": 35.3, "formula": "Al20Ga26O44Pt8", "electron_barrier_eV": 0.05, "hole_barrier_eV": 4.13, "interface_energy_J_per_m2": -2.54, "rough_electron_barriers_at_the_semiconductors_upper_and_lower_faces_from_the_field_in_its_middle_eV": [-0.29, 0.4], "k_mesh": [6, 4, 1], "largest_force_eV_per_angstrom": 0.076, "relaxation_settled": true, "thickest_mixed_layer_angstrom": 3.4, "contact_atoms": 28, "contact_atoms_over_3.6_angstrom_from_the_semiconductors": 10, "structure_from_the_learned_potential": {"lattice_angstrom": [[0.0, 5.808, 0.0], [-6.077, 0.0, 0.0], [-1.495, 1.546, 33.534]], "species": ["Al", "Al", "Al", "Al", "Pt", "Al", "Pt", "O", "O", "Al", "Al", "O", "Ga", "Al", "O", "O", "O", "O", "Ga", "Ga", "Ga", "Ga", "O", "O", "O", "O", "O", "O", "O", "O", "Ga", "Ga", "Ga", "Ga", "O", "O", "O", "O", "Ga", "Ga", "Ga", "Ga", "O", "O", "O", "O", "O", "O", "O", "O", "Ga", "Ga", "Ga", "Ga", "O", "O", "O", "O", "Ga", "Ga", "Ga", "Ga", "O", "O", "O", "O", "O", "O", "O", "O", "Ga", "Ga", "Ga", "Ga", "O", "O", "O", "O", "Al", "Al", "O", "Al", "Al", "Pt", "Pt", "Ga", "Al", "Al", "Al", "Al", "Pt", "Pt", "Al", "Al", "Al", "Al", "Pt", "Pt"], "cartesian_positions_angstrom": [[-3.142, 5.671, -14.16], [-5.973, 5.673, -14.164], [-3.062, 2.954, -14.054], [0.024, 2.955, -14.059], [-4.561, 1.387, -12.85], [-1.515, 1.223, -12.568], [-1.52, 4.432, -12.414], [-1.518, 1.788, -10.834], [-4.558, 4.178, -10.702], [-3.135, 2.964, -10.662], [-5.982, 2.965, -10.659], [-4.557, 1.667, -10.619], [-1.517, 5.638, -10.135], [-4.556, -0.022, -9.897], [-3.021, 0.038, -9.028], [-0.014, 0.038, -9.026], [-3.002, 2.958, -8.859], [-0.035, 2.959, -8.857], [-4.557, 2.95, -7.83], [-1.519, 2.935, -7.773], [-3.027, 5.758, -7.054], [-0.01, 5.758, -7.054], [-4.556, 4.567, -7.004], [-1.518, 4.549, -6.94], [-4.556, 1.35, -6.915], [-1.518, 1.334, -6.877], [-3.046, 0.158, -5.066], [0.009, 0.158, -5.066], [-3.038, 2.77, -4.931], [0.0, 2.77, -4.931], [-1.519, 1.561, -4.864], [-4.557, 1.561, -4.864], [-3.038, 4.38, -4.054], [0.0, 4.38, -4.054], [-1.519, 4.423, -3.02], [-4.557, 4.423, -3.02], [-1.519, 1.426, -2.931], [-4.557, 1.426, -2.931], [0.0, 1.469, -1.897], [-3.038, 1.469, -1.897], [-1.519, 4.288, -1.087], [-4.557, 4.288, -1.087], [0.0, 3.079, -1.02], [-3.038, 3.079, -1.02], [0.0, 5.69, -0.913], [-3.038, 5.69, -0.913], [-1.519, 4.504, 0.913], [-4.557, 4.504, 0.913], [-1.519, 1.308, 1.02], [-4.557, 1.308, 1.02], [0.0, 0.099, 1.087], [-3.038, 0.099, 1.087], [-1.519, 2.918, 1.897], [-4.557, 2.918, 1.897], [0.0, 2.961, 2.931], [-3.038, 2.961, 2.931], [0.0, 5.772, 3.02], [-3.038, 5.772, 3.02], [-4.557, 0.006, 4.054], [-1.519, 0.006, 4.054], [0.0, 2.826, 4.864], [-3.038, 2.826, 4.864], [-4.557, 1.616, 4.931], [-1.519, 1.616, 4.931], [-4.544, 4.237, 5.083], [-1.53, 4.237, 5.083], [0.0, 3.047, 6.863], [-3.039, 3.023, 6.924], [0.0, 5.635, 7.008], [-3.041, 5.604, 7.085], [-1.512, 4.416, 7.068], [-4.569, 4.414, 7.071], [-6.071, 1.468, 7.786], [-3.034, 1.432, 7.864], [-1.471, 1.503, 8.884], [-4.597, 1.508, 8.887], [-1.461, 4.254, 9.055], [-4.626, 4.25, 9.067], [-3.04, 4.262, 9.952], [-0.01, 4.542, 10.043], [-3.036, 0.116, 10.486], [-4.404, 1.237, 10.663], [-1.652, 1.223, 10.663], [-2.989, 2.865, 11.982], [-6.072, 0.114, 12.093], [-4.455, 4.36, 13.312], [-1.565, 4.36, 13.361], [-4.485, 1.616, 13.513], [-1.552, 1.572, 13.534], [-6.002, 5.766, 14.987], [-3.042, 0.055, 15.018], [-6.075, 2.986, 15.06], [-1.591, 1.55, 16.528], [-4.412, 4.319, 16.572], [-4.451, 1.564, 16.544], [-1.629, 4.336, 16.546], [-3.01, 2.939, 18.112], [-6.056, 0.003, 17.83]]}, "structure_relaxed_in_r2scan": {"lattice_angstrom": [[0.0, 5.808, 0.0], [-6.077, 0.0, 0.0], [-1.492, 1.543, 33.342]], "species": ["Al", "Al", "Al", "Al", "Pt", "Al", "Pt", "O", "O", "Al", "Al", "O", "Ga", "Al", "O", "O", "O", "O", "Ga", "Ga", "Ga", "Ga", "O", "O", "O", "O", "O", "O", "O", "O", "Ga", "Ga", "Ga", "Ga", "O", "O", "O", "O", "Ga", "Ga", "Ga", "Ga", "O", "O", "O", "O", "O", "O", "O", "O", "Ga", "Ga", "Ga", "Ga", "O", "O", "O", "O", "Ga", "Ga", "Ga", "Ga", "O", "O", "O", "O", "O", "O", "O", "O", "Ga", "Ga", "Ga", "Ga", "O", "O", "O", "O", "Al", "Al", "O", "Al", "Al", "Pt", "Pt", "Ga", "Al", "Al", "Al", "Al", "Pt", "Pt", "Al", "Al", "Al", "Al", "Pt", "Pt"], "cartesian_positions_angstrom": [[-3.124, 5.69, -14.057], [-6.03, 5.672, -14.116], [-3.061, 2.979, -13.951], [-0.025, 3.002, -14.003], [-4.642, 1.411, -12.833], [-1.464, 1.278, -12.523], [-1.522, 4.435, -12.347], [-1.522, 1.767, -10.761], [-4.553, 4.172, -10.684], [-3.125, 2.948, -10.661], [-5.972, 2.948, -10.662], [-4.542, 1.658, -10.584], [-1.52, 5.656, -10.123], [-4.554, -0.033, -9.892], [-3.03, 0.02, -8.988], [-0.004, 0.022, -8.993], [-3.001, 2.96, -8.84], [-0.028, 2.957, -8.843], [-4.553, 2.95, -7.834], [-1.514, 2.936, -7.777], [-3.027, 5.75, -7.048], [-0.006, 5.751, -7.05], [-4.556, 4.552, -6.953], [-1.515, 4.543, -6.907], [-4.555, 1.351, -6.884], [-1.516, 1.334, -6.855], [-3.044, 0.166, -5.034], [0.007, 0.166, -5.034], [-3.038, 2.77, -4.931], [0.0, 2.77, -4.931], [-1.519, 1.561, -4.864], [-4.557, 1.561, -4.864], [-3.038, 4.38, -4.054], [0.0, 4.38, -4.054], [-1.519, 4.423, -3.02], [-4.557, 4.423, -3.02], [-1.519, 1.426, -2.931], [-4.557, 1.426, -2.931], [0.0, 1.469, -1.897], [-3.038, 1.469, -1.897], [-1.519, 4.288, -1.087], [-4.557, 4.288, -1.087], [0.0, 3.079, -1.02], [-3.038, 3.079, -1.02], [0.0, 5.69, -0.913], [-3.038, 5.69, -0.913], [-1.519, 4.504, 0.913], [-4.557, 4.504, 0.913], [-1.519, 1.308, 1.02], [-4.557, 1.308, 1.02], [0.0, 0.099, 1.087], [-3.038, 0.099, 1.087], [-1.519, 2.918, 1.897], [-4.557, 2.918, 1.897], [0.0, 2.961, 2.931], [-3.038, 2.961, 2.931], [0.0, 5.772, 3.02], [-3.038, 5.772, 3.02], [-4.557, 0.006, 4.054], [-1.519, 0.006, 4.054], [0.0, 2.826, 4.864], [-3.038, 2.826, 4.864], [-4.557, 1.616, 4.931], [-1.519, 1.616, 4.931], [-4.545, 4.228, 5.05], [-1.53, 4.229, 5.05], [0.002, 3.048, 6.839], [-3.036, 3.023, 6.895], [0.003, 5.642, 6.957], [-3.037, 5.619, 7.028], [-1.509, 4.423, 7.065], [-4.565, 4.422, 7.069], [-6.071, 1.463, 7.778], [-3.032, 1.43, 7.866], [-1.468, 1.507, 8.864], [-4.596, 1.509, 8.862], [-1.456, 4.27, 9.012], [-4.624, 4.27, 9.023], [-3.036, 4.255, 9.949], [-0.008, 4.529, 10.038], [-3.034, 0.125, 10.442], [-4.408, 1.24, 10.663], [-1.655, 1.239, 10.668], [-3.016, 2.872, 11.924], [-6.072, 0.105, 12.067], [-4.474, 4.334, 13.313], [-1.583, 4.35, 13.315], [-4.533, 1.66, 13.475], [-1.538, 1.628, 13.486], [-6.03, 5.763, 14.927], [-3.042, 0.083, 14.907], [-6.089, 3.04, 14.998], [-1.61, 1.582, 16.404], [-4.401, 4.344, 16.455], [-4.455, 1.587, 16.424], [-1.66, 4.357, 16.437], [-3.036, 2.967, 18.025], [-6.055, 0.029, 17.732]]}}], "notes_on_the_results": {"notes": ["in cell 1 one or more of the contact's atoms have at least four O neighbours, as in their oxide, which the mixed layer's thickness can miss; the barrier is that of this reacted interface", "in cell 1 the two interfaces together hold much more O than the semiconductor's formula gives, as the search could add and remove atoms; a real contact with less O to draw on could have another barrier", "at electron barriers under 0.31 eV the Fermi level is inside r²SCAN's own conduction band, whose electrons may hold the barrier up", "in its cell the two crystals have mixed, so the interface isn't abrupt: the barrier there is that of the mixed layer found, and not of the contact's own crystal and face, and the interface energy includes the heat of that reaction, as far as this thin cell and short search let it go", "the search could add or remove atoms at the chemical potentials given, as if from a reservoir, and the interface energy includes what that gained; had the two crystals been their only source, with pure elements left over, the same cells would give 0.09 J/m², or less if those elements reacted in turn", "the valence edge is the highest level on the k-mesh, without spin–orbit coupling, so the gap and the hole barrier may be a little over this method's converged values"]}, "run_times": ["structure search with the learned potential PET-MAD (98 atoms): 353 s on 16 vCPUs (Intel Xeon).", "r²SCAN relaxation (98 atoms): 93 s on 16 vCPUs (AMD EPYC).", "r²SCAN single point (98 atoms): 312 s on 16 vCPUs (AMD EPYC)."]}